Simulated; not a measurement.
{"formula": "Fe3Co4Si", "space_group": "I4/mmm", "property": "surface energy and work function", "of": {"face": "(1 1 4)", "termination": "Fe3Co4Si, with Fe3Co4Si at 1.99 Å beneath it as cut"}, "method": {"name": "r²SCAN on a slab", "program": "dft", "known_error": "In our r²SCAN tests on four faces of Fe and Ni, work functions were 0.25 to 1.0 eV too low, and Fe's mean surface energy matched measurement; other magnets' are untested."}, "notes": ["The slab was started in the crystal's magnetic order, and no other was tried at the face.", "The surface stress is rough: in our test on one face of a metal, it went from 0.8 to 1.9 N/m with the mesh and the thickness.", "The moments are sizes, for each element's outermost atoms, however deep those lie. Each is within a sphere whose radius is about 0.4 of its atom's shortest bond, so a change in that bond at the face changes the value by that alone.", "The cut breaks 26.6 Fe–Co (2.43 to 2.46 Å), 17.8 Co–Co (2.80 to 2.83 Å), 8.9 Co–Si (2.44 Å), 8.9 Fe–Fe (2.83 to 2.84 Å) and 8.9 Fe–Si (2.79 to 2.82 Å) bonds per nm², for the two new faces together.", "The slab is bare and stoichiometric. A learned potential (PET-OMat) chose its cut and starting positions, from which r²SCAN relaxed it. A reconstruction may have been missed, and no other thickness was tried.", "The remaining notes are on the crystal's structure and ground state.", "r²SCAN puts the magnetic metals Cr, Fe and Co too low in energy beside many of their compounds, so one that has been made can seem unstable, most of all where that element is among its competing phases.", "r²SCAN can give a metal moments that are too large, or that the real one lacks, and can choose the wrong order."], "structure": {"cell": {"a": 3.995, "c": 11.263}, "sites": [["Fe", "2a", 0, 0, 0], ["Fe", "4e", 0, 0, 0.2525], ["Co", "8g", 0, 0.5, 0.1244], ["Si", "2b", 0, 0, 0.5]], "relaxed_in": "r²SCAN", "starting_structure": "a calculated one from the Alexandria database", "slab": {"atoms": 48, "thickness_A": 12.0, "surface_cell": {"a": 5.65, "b": 8.46, "gamma": 70.5}}}, "values": {"surface_energy_J_per_m2": 2.51, "work_function_eV": 4.85, "tensile_surface_stress_averaged_over_directions_N_per_m": 3.1, "outer_atoms_move_out_from_slab_middle_A": {"Co": -0.09, "Fe": 0.01, "Si": -0.03}, "moment_within_spheres_of_topmost_atoms_μB": {"Co": 1.74, "Fe": 3.15}, "their_moment_within_spheres_in_the_crystal_μB": {"Co": 1.76, "Fe": 3.11}}, "ground_state": {"method": "r²SCAN", "program": "dft", "energy_above_hull_meV_per_atom": 13, "magnetic_order": "ferromagnetic"}, "run_times": {"this_property": ["The learned potential PET-OMat, first guess at the structure, which DFT may not use (8 atoms): 12 s on 4 vCPUs (AMD EPYC).", "The learned potential PET-OMat, screening and relaxations of candidate slabs, 3 runs (at most 96 atoms): from 30 s (1 face) to 2.5 min (14 faces) on 16 vCPUs (AMD EPYC), summing to 3.5 min.", "r²SCAN relaxation in a fixed cell (48 atoms, 49 k-points, spin-polarised, cell with vacuum, 4 steps): 2.7 min on 16 vCPUs (AMD EPYC).", "r²SCAN single point, 2 runs (spin-polarised): 1.9 min (8 atoms, 3,300 k-points) and 4.2 min (48 atoms, 100 k-points, cell with vacuum) on 16 vCPUs (Intel Xeon).", "r²SCAN single point (8 atoms, 3,528 k-points, spin-polarised): 1.8 min on 4 vCPUs (AMD EPYC 9R45).", "r²SCAN relaxation in a fixed cell, 5 runs (spin-polarised, cell with vacuum): from 32 s (16 atoms, 100 k-points, 5 steps) to 7.2 min (48 atoms, 40 k-points, 5 steps) on 16 vCPUs, summing to 16 min.", "r²SCAN single point, 8 runs (spin-polarised): from 50 s (16 atoms, 196 k-points, cell with vacuum) to 8.7 min (48 atoms, 70 k-points, cell with vacuum) on 16 vCPUs (Intel Xeon), summing to 24 min.", "Together these used 14 vCPU-hours.", "These runs were for 6 cuts of its faces together."]}}